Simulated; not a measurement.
{"series": "Capture at the levels of Be_Ga–Si_As in zinc-blende GaAs", "what_changes": "the charge", "about": "These values are gathered from the members' own records, and the series may have further members that aren't given here. A pair of members is compared in the methods that have both. The methods disagree on it if two put it in opposite orders, each by more than any stated margin, and it's otherwise too close to tell if one is within that margin. Signs are counted likewise. A percentage is null where the mean size is within the margin. Agreement between methods doesn't show that they're right.", "quantities": [{"quantity": "the level above the valence band, in eV", "methods_and_checks": ["DFT, in supercells of 120 to 224 sites, with the screened hybrid HSE06, r²SCAN with 1/ε∞ of exact exchange (DD-r²SCAN), the middle-range hybrid HISS and plain r²SCAN. Each has its own band edges and its own curves, along the line between the two charges' minima. A small v is a vacancy. HSE06's levels passed their lab check, missing 55 measured ones, mostly in Si, Ge and GaN, by 0.13 eV on average (10% of the gap), while HISS's and r²SCAN's failed it. HSE06's differences within a host missed by 0.14 eV, nearly their own mean size, its only three in oxides were about 0.4 eV too shallow, and no gate oxide or silicon nitride was checked."], "members": [{"member": "(0/-1)", "note": "Its own record has further notes.", "HSE06": 0.15, "HISS": 0.32}, {"member": "(-1/-2)", "note": "Its own record has further notes.", "HSE06": 0.43, "HISS": 0.61, "r²SCAN": 0.31}]}, {"quantity": "the mean of the two charges' relaxation energies, in eV", "methods_and_checks": ["DFT, in supercells of 120 to 224 sites, with the screened hybrid HSE06, r²SCAN with 1/ε∞ of exact exchange (DD-r²SCAN), the middle-range hybrid HISS and plain r²SCAN. Each has its own band edges and its own curves, along the line between the two charges' minima. A small v is a vacancy. These missed their lab check: 20 in HSE06, mostly in GaN, were too large by 0.17 eV on average (53% of their mean), as an offset and not a factor, though changes within a host were good to 28%."], "members": [{"member": "(0/-1)", "note": "Its own record has further notes. HSE06's rests on an extended curve. In HISS the relaxation energy of Be_Ga–Si_As(0) is from a calculated point that the curves leave out, where the carrier has partly spread."}, {"member": "(-1/-2)", "note": "Its own record has further notes. HSE06's, DD-r²SCAN's, HISS's and r²SCAN's rest on an extended curve."}]}, {"quantity": "the classical barrier to capturing an electron, in eV, where the level is in the gap and the curves give one under 2.5", "methods_and_checks": ["DFT, in supercells of 120 to 224 sites, with the screened hybrid HSE06, r²SCAN with 1/ε∞ of exact exchange (DD-r²SCAN), the middle-range hybrid HISS and plain r²SCAN. Each has its own band edges and its own curves, along the line between the two charges' minima. A small v is a vacancy. These missed their lab check: half of 16 in HSE06 were 0.12 to 2.3 eV where the measured activation energy is under 0.09, so a high one doesn't show that the real capture is slow."], "members": [{"member": "(0/-1)", "note": "Its own record has further notes. HSE06's rests on an extended curve."}, {"member": "(-1/-2)", "note": "Its own record has further notes."}]}, {"quantity": "the classical barrier to capturing a hole, in eV, where the level is in the gap and the curves give one under 2.5", "methods_and_checks": ["DFT, in supercells of 120 to 224 sites, with the screened hybrid HSE06, r²SCAN with 1/ε∞ of exact exchange (DD-r²SCAN), the middle-range hybrid HISS and plain r²SCAN. Each has its own band edges and its own curves, along the line between the two charges' minima. A small v is a vacancy. These missed their lab check: half of 16 in HSE06 were 0.12 to 2.3 eV where the measured activation energy is under 0.09, so a high one doesn't show that the real capture is slow."], "members": [{"member": "(0/-1)", "note": "Its own record has further notes. HSE06's and HISS's rest on an extended curve.", "HSE06": 0.01, "HISS": 0.0}, {"member": "(-1/-2)", "note": "Its own record has further notes. HSE06's, DD-r²SCAN's, HISS's and r²SCAN's rest on an extended curve."}]}]}